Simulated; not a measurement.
{"formula": "C10H20CaN2O8S2", "space_group": "P-1", "property": "dielectric response", "method": {"name": "r²SCAN perturbation theory for the field, and r²SCAN+rVV10 finite displacements for the vibrations, at 0 K", "program": "dft"}, "notes": ["Harmonic stretches of bonds to H lie several per cent above the real ones.", "Any group that turns in the real crystal, and would add to the static permittivity, is held here in one orientation.", "The indices and the reflectance, at normal incidence, hold well below the gap and above the vibrations, and the polarisability is by Clausius and Mossotti's relation. A single permittivity is a mean over directions, and the single index and the reflectance follow from the mean electronic permittivity. The principal indices are listed lowest first, and the birefringence is their spread.", "Tensors have x along a and y in the plane of a and b, and a Born tensor is that of the atom at its site's listed position, with a row for each direction of the field. An element's sites are numbered in the structure's order.", "The listed frequencies are harmonic, at Γ and transverse, with each degenerate set given once. Stability away from Γ wasn't calculated.", "The remaining notes are on the crystal's structure and ground state.", "The gap in r²SCAN+rVV10 is typically 20 to 30% too narrow, by our tests."], "structure": {"cell": {"a": 5.472, "b": 7.818, "c": 9.572, "alpha": 72.01, "beta": 84.53, "gamma": 91.06}, "sites": [["Ca", "1a", 0, 0, 0], ["C", "2i", 0.058, 0.5716, 0.1871], ["C", "2i", 0.2073, 0.598, 0.5902], ["C", "2i", 0.2098, 0.7804, 0.4721], ["C", "2i", 0.2825, 0.5694, 0.0859], ["C", "2i", 0.4556, 0.82, 0.3773], ["O", "2i", 0.0767, 0.2974, 0.8369], ["O", "2i", 0.2623, 0.9321, 0.8172], ["O", "2i", 0.3211, 0.0241, 0.1279], ["O", "2i", 0.3928, 0.1645, 0.3152], ["N", "2i", 0.0099, 0.4254, 0.3046], ["H", "2i", 0.0593, 0.7848, 0.4036], ["H", "2i", 0.1196, 0.3196, 0.3125], ["H", "2i", 0.1824, 0.8841, 0.5262], ["H", "2i", 0.2086, 0.4888, 0.5409], ["H", "2i", 0.2309, 0.5944, 0.9742], ["H", "2i", 0.3715, 0.5898, 0.6484], ["H", "2i", 0.371, 0.4422, 0.1211], ["H", "2i", 0.4122, 0.6797, 0.0812], ["H", "2i", 0.3961, 0.1782, 0.5545], ["H", "2i", 0.4954, 0.7239, 0.3171], ["S", "2i", 0.4772, 0.0355, 0.2413]], "relaxed_in": "r²SCAN+rVV10", "starting_structure": "a measured one from the Crystallography Open Database"}, "values": {"static_permittivity": 3.92, "electronic_permittivity": 2.5, "ionic_permittivity": 1.42, "refractive_index": 1.58, "principal_refractive_indices": [1.519, 1.578, 1.646], "birefringence": 0.126, "reflectance_below_the_gap": 0.051, "electronic_polarisability_Å3_per_formula_unit": 30.8, "static_permittivity_tensor": [[4.07, 0.03, -0.04], [0.03, 3.82, -0.09], [-0.04, -0.09, 3.88]], "electronic_permittivity_tensor": [[2.44, -0.03, -0.11], [-0.03, 2.48, -0.14], [-0.11, -0.14, 2.59]], "born_charges_e": [{"site": "Ca", "mean": 2.72, "tensor": [[2.78, -0.31, -0.01], [0.12, 2.47, -0.3], [0.25, -0.06, 2.92]]}, {"site": "C1", "mean": 1.45, "tensor": [[1.02, -0.44, -0.32], [-0.77, 1.76, -0.82], [-0.01, -1.07, 1.58]]}, {"site": "C2", "mean": 0.45, "tensor": [[0.43, 0.09, -0.2], [0.04, 0.31, -0.03], [-0.15, 0.03, 0.6]]}, {"site": "C3", "mean": 0.07, "tensor": [[0.1, -0.01, 0.1], [0.15, 0.04, 0.04], [-0.06, 0.12, 0.06]]}, {"site": "C4", "mean": -0.21, "tensor": [[-0.27, -0.03, 0.28], [0.11, -0.08, 0], [0.19, 0.09, -0.29]]}, {"site": "C5", "mean": -0.2, "tensor": [[-0.13, 0.05, -0.03], [0.04, -0.26, 0.08], [-0.07, 0.12, -0.23]]}, {"site": "O1", "mean": -1.33, "tensor": [[-1.1, 0.44, 0.03], [0.71, -1.79, 0.43], [-0.25, 0.7, -1.1]]}, {"site": "O2", "mean": -1.51, "tensor": [[-2.06, 0.03, 0.71], [-0.04, -1.01, -0.02], [0.73, 0.05, -1.45]]}, {"site": "O3", "mean": -1.54, "tensor": [[-1.7, -0.36, -0.76], [-0.3, -1.07, -0.24], [-0.86, -0.26, -1.84]]}, {"site": "O4", "mean": -1.41, "tensor": [[-1.05, 0.29, 0.05], [0.46, -2.05, -0.4], [0.11, -0.31, -1.15]]}, {"site": "N", "mean": -1.03, "tensor": [[-0.65, 0.06, 0.14], [0.1, -1.06, 0.66], [0.07, 0.54, -1.37]]}, {"site": "H1", "mean": 0.01, "tensor": [[-0.08, -0.06, -0.08], [-0.03, 0.09, 0.03], [-0.05, 0.02, 0.01]]}, {"site": "H2", "mean": 0.47, "tensor": [[0.55, -0.24, 0.07], [-0.38, 0.62, 0.02], [0.1, 0.03, 0.23]]}, {"site": "H3", "mean": 0.02, "tensor": [[0.09, 0.04, 0.06], [0.01, -0.07, -0.07], [0.03, -0.07, 0.03]]}, {"site": "H4", "mean": -0.04, "tensor": [[0.06, 0.02, 0.08], [-0.06, -0.14, -0.05], [0.08, -0.08, -0.03]]}, {"site": "H5", "mean": 0.06, "tensor": [[0.05, 0.07, -0.03], [0.02, 0.13, -0.03], [-0.05, -0.08, -0.01]]}, {"site": "H6", "mean": 0.0, "tensor": [[-0.11, 0.02, -0.05], [0.03, 0.15, 0.05], [0.04, 0.01, -0.06]]}, {"site": "H7", "mean": 0.08, "tensor": [[0.06, 0.06, 0], [0.02, 0.06, -0.01], [0.01, -0.02, 0.11]]}, {"site": "H8", "mean": 0.08, "tensor": [[0.05, -0.03, -0.01], [-0.06, 0.04, -0.03], [0.04, -0.03, 0.15]]}, {"site": "H9", "mean": 0.07, "tensor": [[-0.02, -0.01, -0.05], [-0.04, 0.11, 0.09], [0.01, 0.11, 0.1]]}, {"site": "H10", "mean": 0.04, "tensor": [[0.15, 0, 0.03], [-0.06, -0.06, 0.02], [0.03, -0.04, 0.01]]}, {"site": "S", "mean": 3.13, "tensor": [[3.19, 0.17, -0.01], [0, 3.02, 0.43], [-0.09, 0.17, 3.16]]}], "infrared_active_frequencies_cm-1": [60, 73, 98, 109, 123, 139, 146, 169, 174, 195, 227, 250, 263, 274, 288, 335, 342, 422, 488, 527, 551, 591, 611, 643, 739, 744, 798, 855, 966, 1035, 1053, 1061, 1068, 1076, 1089, 1122, 1172, 1196, 1213, 1250, 1295, 1318, 1323, 1351, 1390, 1398, 1436, 1469, 1470, 1478, 1496, 1590, 1647, 3011, 3020, 3033, 3048, 3054, 3072, 3100, 3113, 3163, 3415], "permittivity_that_each_adds": [0.1, 0.07, 0.09, 0.07, 0.07, 0.0, 0.08, 0.12, 0.02, 0.01, 0.17, 0.01, 0.05, 0.12, 0.07, 0.04, 0.02, 0.03, 0.0, 0.02, 0.01, 0.02, 0.01, 0.01, 0.01, 0.01, 0.01, 0.0, 0.0, 0.0, 0.0, 0.02, 0.01, 0.0, 0.0, 0.0, 0.05, 0.02, 0.03, 0.0, 0.0, 0.0, 0.0, 0.0, 0.0, 0.0, 0.0, 0.0, 0.0, 0.0, 0.0, 0.01, 0.02, 0.0, 0.0, 0.0, 0.0, 0.0, 0.0, 0.0, 0.0, 0.0, 0.01], "other_optical_frequencies_cm-1": [61, 80, 89, 115, 116, 130, 140, 150, 156, 167, 187, 202, 221, 252, 281, 332, 344, 424, 487, 531, 547, 590, 616, 653, 738, 749, 800, 855, 967, 1035, 1058, 1061, 1069, 1071, 1091, 1120, 1173, 1198, 1227, 1252, 1288, 1317, 1333, 1357, 1390, 1406, 1439, 1455, 1481, 1485, 1508, 1595, 1654, 3011, 3021, 3034, 3049, 3053, 3074, 3101, 3113, 3163, 3416], "highest_polar_longitudinal_frequency_cm-1": 3428}, "ground_state": {"method": "r²SCAN+rVV10", "program": "dft", "energy_above_hull_meV_per_atom": 114, "magnetic_order": "none"}, "notes_on_the_results": {"notes": ["Light that passes straight through the layers has indices of 1.553 and 1.645, which differ by 0.093.", "For a field straight across the layers the static permittivity is 3.76. Of the 1.42 that the ions add to the mean permittivity, 0.17 comes from the vibration at 227 cm⁻¹ (kinetic energy 63% Ca and 27% O), 0.12 from that at 274 cm⁻¹ (50% Ca, 21% C, 11% H and 11% O) and 0.12 from that at 169 cm⁻¹ (37% O, 35% Ca and 10% C). The polar vibrations' mean frequency, weighted by what each adds and taken over inverse squares, is 137 cm⁻¹.", "The lowest optical vibration's kinetic energy is 33% C, 27% O, 15% H and 11% N, and the highest one's 93% H.", "The structure's symmetry forbids piezoelectricity.", "The remaining notes are on the crystal's structure and ground state.", "Its volume ends 5% smaller than in the measured structure from which it began. The calculation leaves out thermal and zero-point expansion."], "on_the_method": {"known_error": "In our tests against measurements, in r²SCAN, electronic permittivities of main-group and closed-shell compounds were typically 4% too high (65 crystals), and static ones under 20 were 4% off (85, mostly measured at room temperature), but no tested crystal was molecular or hydrogen-bonded."}}, "run_times": {"this_property": ["r²SCAN+rVV10 finite-difference Γ-point phonons with their ground state (43 atoms, 30 k-points): 13 min on 16 vCPUs (Intel Xeon).", "r²SCAN DFPT permittivity and Born charges with their ground state (43 atoms, 30 k-points, further k-points of its own for the field's response): 28 s on 16 vCPUs (Intel Xeon).", "Together these used 3.6 vCPU-hours."]}}